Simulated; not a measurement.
{"formula": "VNiIr2", "space_group": "P4/mmm", "property": "electric field gradients and quadrupole couplings", "method": {"name": "r²SCAN", "program": "our DFT code", "known_error": "These runs use our DFT code's usual PAW data, as the ground state did."}, "notes": ["The gradients are for atoms at rest. Vzz is the tensor's principal value of largest size. A coupling is the size of eQVzz/h, for the isotope's tabulated quadrupole moment Q (Stone, IAEA, INDC(NDS)-0833, 2021).", "Spin–orbit coupling is left out, which can move the gradients at and beside Ir. In our tests it moved some heavy elements' by next to nothing, and Bi's in Bi₂Se₃ by over half.", "The gradients are those of the magnetic state, whose order, uneven filling of the orbitals or slight distortion can give a site a gradient or an asymmetry that the structure's symmetry forbids. Where it makes a site's atoms differ, the largest is given. An NQR line leaves out the hyperfine field of that order, which would split it."], "caution": "Some of these results are doubtful; see the notes after them.", "structure": {"cell": {"a": 3.81, "c": 3.569}, "sites": [["V", "1a", 0, 0, 0], ["Ni", "1c", 0.5, 0.5, 0], ["Ir", "2e", 0, 0.5, 0.5]], "relaxed_in": "r²SCAN", "starting_structure": "a calculated one from the Alexandria database"}, "values": {"sites": {"V": {"Vzz_1e21_V_per_m2": -1.82, "asymmetry": 0.0, "isotope": "51V", "quadrupole_coupling_size_MHz": 2.29, "highest_NQR_line_MHz": 0.49}, "Ni": {"Vzz_1e21_V_per_m2": -0.6, "asymmetry": 0.0, "isotope": "61Ni", "quadrupole_coupling_size_MHz": 2.36, "highest_NQR_line_MHz": 1.18}, "Ir": {"Vzz_1e21_V_per_m2": 12.8, "asymmetry": 0.06, "Vzz_axis": "along c", "isotope": "191Ir", "quadrupole_coupling_size_MHz": 253, "highest_NQR_line_MHz": 127}}}, "ground_state": {"method": "r²SCAN", "program": "our DFT code", "energy_above_hull_meV_per_atom": 38, "magnetic_order": "ferrimagnetic", "kind_of_order_is_decided_in_this_method": false}, "notes_on_the_results": {"notes": ["By Löwdin's projections in our DFT code, Ir's d orbitals hold 7.97 electrons, and dxy + dx²−y² − (dxz + dyz)/2 − dz² is −0.07, with z along the axis of Vzz. These counts move charge from anions to cations, so they compare only between sites with like neighbours, and to about 0.03 electron. A positive imbalance makes Vzz more positive, but uneven p orbitals, which aren't counted, often outweigh it.", "The gradient at Ir is less sure than the known error says.", "The gradient at Ni is less sure than the known error says. In our repeats of gradients over 0.3 × 10²¹ V/m² that passed our other checks, our DFT code's and VASP's sizes differed by over a quarter at 17 of 48 sites of Ni, against 4% of the sites of most other elements.", "At V and Ni, a coarser mesh of k-points may change the gradient by up to a quarter, or by 0.04 × 10²¹ V/m² where it is small.", "The remaining notes are on the crystal's structure and ground state.", "Another structure of this formula, one built by analogy with a form of VCo₂Ni, in space group R-3m, lies 24 meV per atom below the crystal.", "The magnetic order is undecided, since the lowest states are too close to rank with confidence. DFT often gives a metal weak moments that the real one lacks, so this one's may not be real."]}, "run_times": {"this_property": ["Our DFT code, r²SCAN single point with electric field gradients (4 atoms, 18,900 k-points, spin-polarised): 54 s on 16 vCPUs (Intel Xeon).", "Our DFT code, r²SCAN single point with electric field gradients on a coarser k-mesh as a check (4 atoms, 7,200 k-points, spin-polarised): 3.1 min on 4 vCPUs (Intel Xeon).", "Our DFT code, r²SCAN single point (4 atoms, 4,056 k-points, spin-polarised): 2.4 min on 4 vCPUs (AMD EPYC).", "Together these used 36 vCPU-minutes."]}}